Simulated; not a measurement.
{"formula": "Rb2GeP2", "space_group": "Ibam", "property": "spin–orbit splittings at the band edges", "method": {"name": "r²SCAN with spin–orbit coupling", "program": "dft", "known_error": "In our tests on 11 semiconductors with no atom heavier than tellurium, r²SCAN's split-off energies were typically 5% under the measured ones (in Carrier and Wei, arXiv:cond-mat/0403409), while its gaps are usually too narrow, and its spin splittings have had only one test against measurement (Sakano et al., arXiv:1205.3005)."}, "notes": ["The bands, and so the gap, were made self-consistent with spin–orbit coupling, with no atom moved.", "The crystal has an inversion, which with time reversal keeps every level twofold, so no band's spins are split.", "Coordinates of k are in the reciprocal axes of the conventional cell.", "The remaining notes are on the crystal's structure and ground state.", "The gap in r²SCAN+rVV10 is typically 20 to 30% too narrow, by our tests."], "values": {"r²SCAN_gap_without_the_coupling_eV": 1.42, "r²SCAN_gap_with_the_coupling_eV": 1.42, "valence_top_at": "zone-boundary point k = (0, 1, 0)", "conduction_bottom_at": "near k = (0.01, 0.01, 0.56)", "valence_spin_splitting_meV": 0, "valence_spin_splitting_coefficient_α_eV_Å": 0, "conduction_spin_splitting_meV": 0, "conduction_spin_splitting_coefficient_α_eV_Å": 0}, "structure": {"cell": {"a": 7.103, "b": 13.519, "c": 6.334}, "sites": [["Rb", "8j", 0.1613, 0.3538, 0], ["Ge", "4a", 0, 0, 0.25], ["P", "8j", 0.1645, 0.0957, 0]], "relaxed_in": "r²SCAN+rVV10", "starting_structure": "a calculated one, made by putting other elements into a structure from the Materials Project or the Crystallography Open Database and relaxing it with the learned potential PET-OMat"}, "ground_state": {"method": "r²SCAN+rVV10", "program": "dft", "energy_above_hull_meV_per_atom": 0, "magnetic_order": "none"}, "notes_on_the_results": {"notes": ["Without the coupling, neither edge is a threefold level that lies clear of the other bands, so no split-off energy is given."]}, "run_times": {"this_property": ["r²SCAN single point, 2 runs (10 atoms): 6 s (32 k-points) and 9 s (128 k-points) on 4 vCPUs (AMD EPYC).", "r²SCAN single point with band energies, 2 runs (10 atoms, 32 k-points): 10 s (bands at 22 k-points) and 11 s (bands at 60 k-points) on 4 vCPUs (AMD EPYC).", "r²SCAN+SOC single point with band energies (10 atoms, 32 k-points, with a search for the band edges over many further k-points): 8 s on 16 vCPUs (AMD EPYC).", "Together these used 4.5 vCPU-minutes."]}}